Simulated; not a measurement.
{"formula": "MgZnTe2", "space_group": "I-42d", "property": "point defect", "of": {"defect": "N on Te's site"}, "method": {"name": "HSE06 supercell at one k-point, with the atoms held where r²SCAN+rVV10 left them after a search in PBEsol, and corrected for its size", "program": "VASP 6.6.1, with our DFT code for the band gap and the permittivities, and pydefect 0.10.1 for the correction", "known_error": "Only two deep acceptors' levels were checked, which were 0.06 and 0.13 eV deeper than measured."}, "notes": ["Charges from +1 to −1 were calculated, in a supercell of 48 atoms whose images lie 11.7 Å apart. There, at one mean-value k-point, away from Γ, VASP relaxed ten defect structures with PBEsol, and then, with r²SCAN+rVV10, the best at each charge that the defect held. A relaxation stops, often at its first step in the second functional, once it is predicted to gain under 4 meV more in the first or 8 meV in the second, and that gain is counted. One that runs out of steps may have up to 50 meV left. The size correction (after Kumagai and Oba) uses a static permittivity of 8.6 to 8.7 by axis.", "Only the nearest neighbours are listed, so longer bonds may be left out.", "The remaining notes are on the crystal's structure and ground state.", "The gap in r²SCAN+rVV10 is typically 20 to 30% too narrow, by our tests.", "With spin–orbit coupling a gap in r²SCAN+rVV10 is usually too narrow, so it needn't be nearer the real one than the gap without."], "caution": "Some of these results are doubtful; see the notes after them.", "values": {"host_band_gap_eV": 2.79, "stable_charges": [0, -1], "transition_levels": [{"charges": "0/-1", "above_valence_band_eV": 0.11, "below_conduction_band_eV": 2.68, "kind": "shallow acceptor"}]}, "structure": {"cell": {"a": 6.289, "c": 12.42}, "sites": [["Mg", "4a", 0, 0, 0], ["Zn", "4b", 0, 0, 0.5], ["Te", "8d", 0.2686, 0.25, 0.125]], "relaxed_in": "r²SCAN+rVV10", "starting_structure": "a calculated one from the Alexandria database"}, "ground_state": {"method": "r²SCAN+rVV10", "program": "our DFT code", "energy_above_hull_meV_per_atom": 16, "magnetic_order": "none"}, "notes_on_the_results": {"notes": ["VASP then ran HSE06 on three of the defect's structures and on the perfect cell, with the atoms held. Those are the states that were stable in r²SCAN or might become so, and the hybrid hasn't tested any other charge. The valence-band top is the perfect cell's highest level, moved by r²SCAN's step from its k-point to the true top, and the gap of 2.8 eV is HSE06's by our DFT code. These values leave out spin–orbit coupling, which narrows the ground state's gap by 0.26 eV.", "As the Fermi level rises through the gap, the defect's charge goes from 0 to −1. (0/−1) is shallow: no deeper state of its hole was found, and a hydrogen-like model with a calculated band mass of 0.59 free-electron masses binds it by roughly 0.11 eV. No positive state was found to be stable in the gap.", "Counting from the valence-band top, the study from r²SCAN+rVV10's energies, in the same gap, has (0/−1) shallow, about 0.11 eV from the valence-band top by a hydrogen-like model.", "At a charge of −1, it has 2 Zn at 1.98 Å and 2 Mg at 2.05 Å, where Te had 2 Zn at 2.65 Å and 2 Mg at 2.78 Å, and 2 Zn atoms have moved 0.7 Å towards the defect's site.", "These further numbers aren't settled. Another state at a charge of 0 isn't counted, since some of the charge is in a band. If it is counted, then by HSE06's own states, at 0 and −1, (0/−1) lies 0.20 eV above the valence-band top. The energy of so spread a hole depends on the cell. At its one k-point, the perfect crystal's highest filled level lies 0.11 eV below the valence-band top, and the hole gains up to 0.09 eV by exchange with itself.", "A shallow level's depth isn't the hybrid's own, since the model takes its mass and permittivity from the study in r²SCAN. HSE06 often makes so wide a gap too narrow, by a few tenths of an eV or, in the widest, by over 2 eV, so levels may lie further from one edge or both than is given, and one just inside the true gap may be missed."]}, "run_times": {"this_property": ["Our DFT code, r²SCAN single point, 2 runs (8 atoms): 8 s (36 k-points) and 10 s (147 k-points) on 4 vCPUs (AMD EPYC).", "Our DFT code, r²SCAN single point with band energies, 3 runs (8 atoms): from 8 s (36 k-points, bands at 3 k-points) to 14 s (36 k-points, bands at 39 k-points) on 4 vCPUs (AMD EPYC), summing to 34 s.", "Our DFT code, HSE06 single point with band energies (8 atoms, 75 k-points, bands at 3 k-points): 77 s on 16 vCPUs (AMD EPYC).", "Our DFT code, r²SCAN DFPT Γ-point phonons, permittivity and Born charges with their ground state (8 atoms, 75 k-points, further k-points of its own for the field's response): 46 s on 16 vCPUs (AMD EPYC).", "pydefect, finite-size charge corrections, 13 runs: 2 to 3 s each on 4 vCPUs, summing to 27 s.", "Its runs, timed or not, include those on the perfect crystal, and the semilocal search for the defect's structures."]}}